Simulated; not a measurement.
{"formula": "Sc9InAl2", "space_group": "P4/mmm", "property": "plasma frequency and Fermi velocity", "method": {"name": "r²SCAN", "program": "The DFT code and BoltzTraP2 26.3.1", "known_error": "In our tests on 28 metals, its plasma frequencies missed the measured ones by 13% in the median and were mostly too high, most of all in the magnets Fe and FeSn, at 1.7 and 2.6 times the measured."}, "notes": ["BoltzTraP2 interpolated the bands from 528 irreducible k-points. The sums over the Fermi surface are at 300 K, without spin–orbit coupling. The plasma frequency is Drude's, unscreened. All electrons are taken to have one mean free path λ, which isn't calculated. Correlations that make electrons heavier are left out.", "These are the figures of the magnetic order that is given, and can change much with that order.", "The remaining notes are on the crystal's structure and ground state.", "r²SCAN can give a metal moments that are too large, or that the real one lacks, and can choose the wrong order."], "structure": {"cell": {"a": 4.47, "c": 13.406}, "sites": [["Sc", "1a", 0, 0, 0], ["Sc", "2e", 0, 0.5, 0.5], ["Sc", "2g", 0, 0, 0.3347], ["Sc", "4i", 0, 0.5, 0.1711], ["In", "1c", 0.5, 0.5, 0], ["Al", "2h", 0.5, 0.5, 0.3349]], "relaxed_in": "r²SCAN", "starting_structure": "a calculated one from the Alexandria database"}, "values": {"plasma_frequency_eV": 2.52, "rms_fermi_velocity_1e5_m_per_s": 2.86, "resistivity_times_mean_free_path_1e-16_ohm_m2": 24.6, "lowest_plasma_frequency_eV": 2.19, "highest_plasma_frequency_eV": 2.67, "resistivity_times_mean_free_path_along_best_axis_1e-16_ohm_m2": 22.2, "resistivity_times_mean_free_path_along_worst_axis_1e-16_ohm_m2": 31.1, "spin_polarisation_of_current_percent": 20}, "ground_state": {"method": "r²SCAN", "program": "dft", "energy_above_hull_meV_per_atom": 30, "magnetic_order": "ferromagnetic"}, "notes_on_the_results": {"notes": ["The plasma frequency is 2.67 eV in the ab plane and 2.19 along c, with a root mean square of 2.52.", "The resistivity times λ is 22.2 × 10⁻¹⁶ Ω m² in the ab plane and 31.1 along c, with a harmonic mean of 24.6.", "The mean plasma frequency is 1.95 eV for the majority spin and 1.60 eV for the minority spin, which add in squares. In these sums the two spins have 0.52 and 0.14 states per eV and atom, with root-mean-square velocities of 2.49 and 3.94 × 10⁵ m/s. With one relaxation time, the current's spin polarisation is 20%, in favour of the majority spin."]}, "run_times": {"this_property": ["r²SCAN single point with band energies, 7 runs (12 atoms, 324 k-points, spin-polarised): from 19 s (bands at 44 k-points) to 44 s (bands at 528 k-points) on 16 vCPUs (AMD EPYC), summing to 3.7 min.", "BoltzTraP2, band interpolation and Boltzmann transport, 4 runs (12 atoms, 22 bands): from 4 s (44 irreducible k-points) to 6 s (528 irreducible k-points) on 4 vCPUs (AMD EPYC), summing to 18 s.", "Together these used 61 vCPU-minutes."]}}